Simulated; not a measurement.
{"formula": "Ca2Ni2P", "space_group": "C2/c", "property": "optical response and colour of a metal", "method": {"name": "r²SCAN", "program": "dft", "known_error": "In our tests on 21 metals, its reflectance near 633 nm missed the measured one by 4 percentage points in the median, but by 19 to 28 in copper, TiN and AuAl₂, and in an earlier test by 38 in VN."}, "notes": ["The spectrum is that of independent particles, without local fields or spin–orbit coupling. The free electrons' damping isn't calculated, but taken as 0.1 eV. The transitions between bands are smeared by 0.1 eV, and their lifetimes, which would smooth peaks and dips, are left out.", "A reflectance is a flat surface's at normal incidence, and the colour is that of its mirror reflection in daylight. They and ε are means over polarisations. The film is free-standing and has that mean ε, and the sunlight is AM1.5G. The sphere is far smaller than the wavelength, and a value for a range is a mean over photon energy.", "The lowest plasmon is taken as the first energy at which ε₁ rises through zero with an ε₂ under 2, or under 5 if that zero is sharp. The strongest peak of energy loss can lie far higher. Over 8 eV ε₁ often grazes zero, so the plasmon can be many eV wide, and another zero could have counted. Its energy hasn't been tested against measurement."], "values": {"unscreened_plasma_energy_of_free_electrons_eV": 2.55, "least_unscreened_plasma_energy_over_polarisations_eV": 1.29, "polarisation_of_plasmon_and_onset": "in the direction in which the crystal conducts best", "lowest_plasmon_eV": 13.61, "interband_onset_eV": null, "reflectance_percent": {"450 nm": 42, "550 nm": 49, "633 nm": 50, "650 nm": 50}, "permittivity_at_633_nm": {"ε1": 1.8, "ε2": 15}, "interband_ε2": {"0.5 eV": 38, "0.75 eV": 35, "1 eV": 17, "1.25 eV": 18, "1.5 eV": 15, "2 eV": 15, "3 eV": 9.2, "5 eV": 4.7}, "colour_CIELAB": {"L*": 76, "a*": -1, "b*": 7, "C*": 7}, "sunlight_absorbed_by_an_opaque_piece_percent": 50, "daylight_through_a_10_nm_film_percent": 33, "width_of_hyperbolic_range_eV": 0.05, "absorption_of_a_small_sphere_in_water_um2_per_um3": {"400 to 700 nm": 21, "700 to 1350 nm": 5.6}, "mean_interband_ε2_from_800_to_2500_nm": 24}, "structure": {"cell": {"a": 8.903, "b": 5.44, "c": 7.494, "beta": 100.33}, "sites": [["Ca", "8f", 0.1568, 0.1118, 0.1589], ["Ni", "8f", 0.1152, 0.3772, 0.5033], ["P", "4e", 0, 0.5907, 0.25]], "relaxed_in": "r²SCAN", "starting_structure": "a calculated one from the Alexandria database"}, "ground_state": {"method": "r²SCAN", "program": "dft", "energy_above_hull_meV_per_atom": 127, "magnetic_order": "none"}, "notes_on_the_results": {"notes": ["The free electrons' plasma energy is 2.55 eV (4.0 along c, 1.3 perpendicular to the bc plane and 1.3 along b). The plasmon is given for light polarised in the direction in which the crystal conducts best. That polarisation's ε₁ first rises through zero at 2.95 eV, but with an ε₂ of 6.2 that is too damped to count as a plasmon. The lowest zero that is sharp, or has little loss, is the plasmon at 13.61 eV.", "For light polarised in the direction in which the crystal conducts best, the ε₂ of the transitions between bands is already over 1 at 0.3 eV, the lowest energy that is looked at, so no onset is given. A clear window, in which it stays under 1 just above the plasmon, is looked for only where the plasmon lies under 5 eV.", "At 633 nm, by axis, ε is −7.9 + 14i at 11° from c, 4.3 + 18i at 21° from a and 9.1 + 13i along b. Depending on the polarisation, the reflectance runs from 41 to 62%, a contrast of 20 points by the unrounded values.", "The absorption of a small sphere of it in water has no strong, clear peak between 0.5 and 5 eV, but rises to 70 μm² per μm³ by 5 eV. The sphere's plasmon needs ε₁ near −3.5 and a small ε₂.", "From 0.80 eV to 0.85 eV the crystal is hyperbolic: ε₁ is negative for one polarisation and positive for another, and in both larger in size than ε₂. The loss matters least at 0.82 eV, where ε is −51 + 46i at 4° from c and 20 + 19i nearly perpendicular to the bc plane. Its lower end is set by the negative ε₁, and just beyond it ε is −54 + 55i at 4° from c. Its upper end is set by the positive ε₁, and just beyond it ε is 19 + 19i nearly perpendicular to the bc plane."]}, "run_times": {"this_property": ["r²SCAN single point with independent-particle optics (10 atoms, 384 k-points, 192-point k-mesh for the optics, 155 bands, k·p interpolation between the k-points): 78 s on 16 vCPUs (AMD EPYC)."]}}